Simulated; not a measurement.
{"formula": "FeCoNiIr", "space_group": "Pmmm", "property": "orbital make-up of the electronic states", "method": {"name": "r²SCAN, with Löwdin's projections of the states", "program": "our DFT code", "known_error": "In our tests on 61 crystals, our DFT code and VASP agreed within 0.05 eV on a centre and 1 point on a share nine times in ten, but another choice of orbitals often changes a share by 10 to 60% of itself, and typically moves a centre by 0.1 eV, or by 0.3 for an early metal's d and 0.7 for a metal's p."}, "notes": ["Our DFT code projects the states on free atoms' orbitals, made orthogonal by Löwdin's method, and our own script averages over energy, so counts and shares are approximate.", "A shell's centre is the mean energy of the middle 80% of its filled states, over all its element's atoms, and its marks are the means around their 10% and 90% points. Its count includes its share of the bonds, so a formally empty shell has one too.", "Energies are from the Fermi level, and states are counted down to −12 eV. A shell may have gaps between its marks, so its centre is a mean and needn't be a level. Weight in a distant band can pull a mark far out, and the centre too.", "Densities of states are of both spins, and are converged to about 5%, except beside narrow peaks and in dips. Those at the Fermi level are averaged over about 0.1 eV, so beside a steep edge they take in its tail.", "The rest of the states lies in shells that aren't named, such as most elements' outer s, or in no orbital, as between the atoms. Most metals' empty p shells aren't projected on, so their neighbours' counts and shares take in part of that weight.", "These states are calculated without spin–orbit coupling, which would split Ir 5d.", "The remaining notes are on the crystal's structure and ground state.", "r²SCAN puts the magnetic metals Cr, Fe and Co too low in energy beside many of their compounds, so one that has been made can seem unstable, most of all where that element is among its competing phases.", "r²SCAN can give a metal moments that are too large, or that the real one lacks, and can choose the wrong order."], "values": {"filled_shells": {"Fe 3d": {"electrons_per_atom": 6.6, "centre_eV": -3.28, "lower_mark_eV": -5.3, "upper_mark_eV": -0.9}, "Co 3d": {"electrons_per_atom": 7.7, "centre_eV": -2.7, "lower_mark_eV": -5.0, "upper_mark_eV": -0.7}, "Ni 3d": {"electrons_per_atom": 8.8, "centre_eV": -2.03, "lower_mark_eV": -4.2, "upper_mark_eV": -0.6}, "Ir 5d": {"electrons_per_atom": 8.1, "centre_eV": -3.26, "lower_mark_eV": -5.6, "upper_mark_eV": -0.7}}, "states_at_the_fermi_level_per_eV_per_atom": 0.81, "mean_states_per_eV_per_atom_in_ranges_from_the_fermi_level": {"−1.5 to 0 eV": 1.53, "−0.3 to 0 eV": 0.88, "0 to 0.3 eV": 0.72, "0 to 1.5 eV": 0.76}, "shares_at_the_fermi_level_percent": {"Co 3d": 26, "Ir 5d": 25, "Ni 3d": 22, "Fe 3d": 15, "the rest": 13}, "states_at_the_fermi_level_per_eV_per_atom_of_its_element": {"Fe 3d": 0.48, "Co 3d": 0.85, "Ni 3d": 0.72, "Ir 5d": 0.8}}, "structure": {"cell": {"a": 3.565, "b": 3.703, "c": 3.661}, "sites": [["Fe", "1a", 0, 0, 0], ["Co", "1f", 0.5, 0.5, 0], ["Ni", "1d", 0.5, 0, 0.5], ["Ir", "1g", 0, 0.5, 0.5]], "relaxed_in": "r²SCAN", "starting_structure": "a calculated one from the Alexandria database"}, "ground_state": {"method": "r²SCAN", "program": "our DFT code", "energy_above_hull_meV_per_atom": 45, "magnetic_order": "ferromagnetic"}, "notes_on_the_results": {"notes": ["Within 1.5 eV of the Fermi level the density of states, per eV and atom and averaged over about 0.1 eV, is highest (2.04) at −1.35 eV. Within 1.5 eV of the Fermi level it is lowest (0.42) at +0.60 eV."]}, "run_times": {"this_property": ["Our DFT code, r²SCAN single point with density of states (4 atoms, 10×10×10 k-mesh, 18×18×18 k-mesh for the density of states, spin-polarised): 41 s on 16 vCPUs (AMD EPYC)."]}}